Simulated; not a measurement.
{"formula": "NbFeSb", "space_group": "F-43m", "property": "relaxed structure and ground state", "method": {"name": "r²SCAN0", "program": "dft", "in_general": "The crystal is relaxed with density functional theory in a plane-wave PAW code, using r²SCAN0, a hybrid of r²SCAN with a quarter of exact exchange, with spin. DFT starts from a learned potential's guess (PET-MAD or PET-OMat) where that lies near the starting structure, and from the starting structure too where the guess goes far. A few collinear magnetic orders are tried wherever a moment survives, and the relaxation keeps the starting symmetry unless such an order lowers it. All this is at 0 K, for perfectly ordered crystals, without zero-point energy, spin–orbit coupling, a Hubbard U or long-range dispersion forces. Here r²SCAN relaxes each crystal first and searches its magnetic orders. r²SCAN0 then relaxes it again on a coarser k-mesh, and its energy is corrected to the usual mesh by the change that r²SCAN shows between the two. In HSE06, where we tested it, that leaves an error of about 2 meV per atom in an insulator, and up to 20 in a metal. Where both functionals give a crystal no moments and a gap of over 0.15 eV, and r²SCAN shows that the coarser mesh displaces its structure, that is corrected in the same way."}, "structure": {"cell": {"a": 6.017}, "sites": [["Nb", "4a", 0, 0, 0], ["Fe", "4c", 0.25, 0.25, 0.25], ["Sb", "4b", 0.5, 0.5, 0.5]], "relaxed_in": "r²SCAN0", "starting_structure": "a calculated one from the Materials Project", "before_relaxation": {"space_group": "F-43m", "cell": {"a": 5.941}, "sites": [["Nb", "4a", 0, 0, 0], ["Fe", "4c", 0.25, 0.25, 0.25], ["Sb", "4b", 0.5, 0.5, 0.5]]}}, "values": {"volume_Å3_per_atom": 18.15, "density_g_per_cm3": 8.25, "formation_energy_eV_per_atom": 0.021, "magnetic_order": "ferrimagnetic", "net_spin_moment_μB_per_formula_unit": 0.0, "largest_atomic_spin_moment_μB": 2.07}, "notes_on_the_results": {"notes": ["Relaxed NbFeSb: space group F-43m, 3 atoms in the primitive cell, 18.15 Å³ per atom, 8.25 g/cm³", "Neighbours: Nb has 4 Fe at 2.61 Å and 6 Sb at 3.01 Å. Fe has 4 Sb at 2.61 Å and 4 Nb at 2.61 Å. Sb has 4 Fe at 2.61 Å and 6 Nb at 3.01 Å.", "Formation energy: 0.021 eV per atom, from bcc Nb (space group Im-3m), ferromagnetic bcc Fe (space group Im-3m) and rhombohedral Sb (space group R-3m).", "Magnetism: ferrimagnetic, with no net moment. Spins are opposed in all of the Fe–Nb pairs at 2.61 Å. The moments within atomic spheres, whose radii are about 0.4 of each atom's shortest bond and so grow with it, are Nb 1.24, Fe −2.07 μB. r²SCAN gives smaller moments or none. These came from a start with parallel high spins in r²SCAN0, which ended 56 meV per atom below its run from r²SCAN's state, before any atom moved. Opposed spins of that size weren't tried, so they may lie lower. r²SCAN0 didn't give both parallel and opposed spins in states that can be compared, so no energy between orders is given.", "r²SCAN had relaxed the crystal to 17.33 Å³ per atom.", "Band gap (r²SCAN0): no result, since the search for the band edges couldn't be completed."]}, "run_times": {"this_calculation": ["r²SCAN single point, 7 runs (3 atoms): from 5 s (1,024 k-points) to 7 s (864 k-points, spin-polarised) on 4 vCPUs (AMD EPYC), summing to 42 s.", "r²SCAN relaxation (3 atoms, 7×7×7 k-mesh, 4 steps): 7 s on 4 vCPUs (AMD EPYC).", "r²SCAN0 single point, 2 runs (3 atoms): 7 s (6×6×6 k-mesh) and 18 s (7×7×7 k-mesh) on 16 vCPUs.", "r²SCAN0 single point, 2 runs (3 atoms, 6×6×6 k-mesh, spin-polarised): 66 to 76 s each on 16 vCPUs (AMD EPYC).", "r²SCAN0 relaxation (3 atoms, 6×6×6 k-mesh, spin-polarised, 4 steps): 82 s on 16 vCPUs (AMD EPYC).", "r²SCAN single point with band energies, 2 runs (3 atoms, 432 k-points): 4 s (bands at 19 k-points) and 6 s (bands at 83 k-points) on 4 vCPUs (AMD EPYC).", "r²SCAN0 single point with band energies (3 atoms, 7×7×7 k-mesh, bands at 4 k-points): 19 s on 16 vCPUs (AMD EPYC).", "Together these used 75 vCPU-minutes."]}}